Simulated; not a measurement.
{"property": "capture of carriers at a defect's level", "host": "4H-SiC", "formula": "SiC", "space_group": "P6_3mc", "defect": "Ir on a site of Si", "symbol": "Ir_Si", "level": "(-1/-2)", "lies_on": "the hexagonal site of Si", "series": ["Capture at the levels of Ir_Si in 4H-SiC", "Capture at the (-1/-2) level of Ir_Si in 4H-SiC, alone and with a neighbouring defect", "Capture at the (-1/-2) level of defects on a site of Si in 4H-SiC", "Capture at the (-1/-2) level of Ir on a group-IV site, in several hosts"], "method": "Every value is calculated by DFT, and not measured, in our plane-wave PAW DFT code. Each is under its method's name: the screened hybrid HSE06; DD-r²SCAN, which is r²SCAN with a share of 1/ε∞ = 0.151 of unscreened exact exchange; the middle-range hybrid HISS; or plain r²SCAN, whose gap is too narrow. The cell has 160 sites, on r²SCAN's lattice, with a shifted 2×2×2 k-mesh and smooth cutoffs centred on 390 eV (HSE06 and HISS) and 570 eV (DD-r²SCAN and r²SCAN). Each charge's start came from a search of many sites, shapes and spins in r²SCAN and HSE06. HSE06 relaxed those starts. To find two states that a downhill path joins, one charge's structure is then given the other charge and relaxed. Each method relaxed both states at those spins, and followed each along the line through the minima, with closed shells kept unpolarised. Lower electronic states were searched for at both minima's structures, and not at the other points. The points take a looser SCF tolerance than the default, which moved a test's energy by under 0.2 meV. Where the carrier leaves its orbital on the defect, the difference of the two curves is extended as a straight line. Levels have Kumagai and Oba's correction (Phys. Rev. B 89, 195205), and count from that method's own band edges. The ions beyond the cell are added, as a second vibration that a point charge displaces, to the relaxation energies, Huang–Rhys factors, light, barriers and cross-sections. Cross-sections follow Alkauskas, Yan and Van de Walle (Phys. Rev. B 90, 075202), on each method's anharmonic curves. All take HSE06's electron–phonon coupling with the bands within 26 meV of the edge, uncorrected for the cell's charge, and a point charge's Sommerfeld factor at HSE06's harmonic mean mass. That analysis is by our own code. There is no spin–orbit coupling, dispersion term, vibrational entropy or narrowing of the gap by vibrations.", "lab_check": {"result": "This kind missed most of the marks that were set before it was compared with measurements. Only its levels passed. The figures are HSE06's, mostly for Si, Ge and GaN, and no gate oxide or silicon nitride was checked.", "levels": "Passed in HSE06 and DD-r²SCAN, and missed in the other two. 55 of 57 were found, and missed by 0.13 eV on average (10% of the gap), and by up to 0.67. DD-r²SCAN's missed by 0.13, HISS's by 0.18 and r²SCAN's by 0.28. Differences within a host missed by 0.14 eV, which is 90% of their mean size, though those over 0.2 eV had the right sign in 93% of pairs. The only three in oxides (Ga₂O₃ and ZnO) were all about 0.4 eV too shallow (34 to 71% of their depth). HSE06's gaps of GaN and AlN are 8% too narrow, and the other hybrids' 5 to 16% too wide. Oxides' gaps may be further off.", "relaxation_energies": "Missed. 20 were too large by 0.17 eV on average (53% of the measured mean), as an offset and not a factor, and the other hybrids' were larger still. In GaN about 0.07 eV of that comes from how the measured ones are defined. Changes within a host were good to 28%, and those over 0.1 eV had the right sign in 96% of pairs. Ten phonon energies were 37% too low, largely as they leave out the ions beyond the cell.", "light": "Missed. All 16 energies were too low, by 0.45 eV on average (17%; DD-r²SCAN's missed by 12% and HISS's by 11%) and by up to 1.3 in ZnO, though changes over 0.2 eV within a host all had the right sign. Ten widths in GaN were within 11% on average, but their order was unreliable.", "cross_sections": "Missed badly. 30 of 44 got a value. The 16 that release under three times their relaxation energy were off by a median factor of 10, and by up to 10⁵. The other 14 were off by a median factor of about 6,000, and by up to 10¹⁰ or more, nearly all too low, as were all 7 at attractive centres.", "barriers": "Missed. The cross-sections' own had a value for only 11, which missed by 0.02 eV on average, or as much as their size. Of the 16 classical barriers on the curves, 8 were under 0.1 eV, and the rest were 0.12 to 2.3 eV. So a high barrier or a small cross-section here doesn't show that the real capture is slow."}, "known_error": "A random sample, of 69 levels of 25 defects, was repeated in HSE06 in a cell about twice as large, at one k-point. In gaps over 2 eV the levels moved by 0.3% of the gap on average, the relaxation energies by 1.5% of their mean and the barriers by 5% of theirs. In narrower gaps those were 1.3%, 7% and 27%, the last mostly in a few cases. Cross-sections typically moved under twofold, but at worst by over 10⁵ (in Ge). By the later, fuller set of those repeats, about one in nine distances between the minima, and one in seven Huang–Rhys factors, moved by 10% or more. Searching 26 crossings in all coordinates changed their barriers by about 20% of their mean, and lowered 5 by over 0.1 eV. In a small cell, VASP's HSE06 repeated 172 sums of the two relaxation energies to 0.3% of their mean in the wider gaps, and to 0.5% in the narrower. In one more it ended in another electronic state, and was 55% higher. A barrier that rests on an extended curve is rough. Searching 47 defects again, with three times the random moves, found a state that was over 0.1 eV lower at 5 of their 154 stable charges (3%), all in oxides.", "definitions": "Q is the mass-weighted distance along the straight line from the higher charge's minimum (x = 0) to the lower's (x = 1). A charge's relaxation energy is its energy at the other's structure above its own minimum. Its phonon energy is from the cell's curvature along Q about that minimum, and its Huang–Rhys factor counts the phonons in its relaxation. A barrier on the curves is the least classical energy at which the two states meet, with the carrier at its band's edge. Tunnelling or a crossing off the line can make a real activation energy far lower, and a repulsive centre's field adds to it. Marcus's is (released − λ)²/4λ, for the mean relaxation energy λ, where the two are within twofold. A capture is inverted if it releases more than the final charge's relaxation energy. Light's energies are vertical ones, between the level and that band's edge. They're given where they lie in the gap and both charges keep the carrier on the defect, and don't show that it glows. A width is at half height, for a Gaussian. It takes one vibration along the line for all those in the cell, and so is narrower than they would give wherever soft and stiff ones both take part. A cross-section is for direct capture by many phonons alone, into one final structure, and is the coefficient over √(3kT/m), with the density-of-states mass. It leaves out capture through excited or hydrogen-like states, other vibrations, Auger capture and light, so a real one can be far larger. The carrier is taken to be in its band, though many oxides trap holes by themselves. A host's atom between the sites, with an empty site beside it, has sometimes just swung aside by about 1 Å, with its bonds whole. A small v is a vacancy.", "band_gap_eV": {"HSE06": 3.14, "DD-r²SCAN": 3.5, "HISS": 3.68, "r²SCAN": 2.61}, "level_above_valence_band_eV": {"HSE06": 2.8, "DD-r²SCAN": 2.93, "HISS": 3.09, "r²SCAN": 2.44}, "distance_between_the_minima_u½Å": {"HSE06": 0.66, "DD-r²SCAN": 0.59, "HISS": 0.67, "r²SCAN": 0.55}, "longest_move_of_an_atom_Å": {"HSE06": 0.06, "DD-r²SCAN": 0.06, "HISS": 0.07, "r²SCAN": 0.06}, "part_of_each_relaxation_energy_from_ions_beyond_the_cell_eV": 0.09, "states": [{"charge": -1, "net_spin_μB": 2, "structure_in_HSE06": "One Ir lies on a 4-fold site of Si, with 4 C at 2.02 to 2.07 Å.", "relaxation_energy_eV": {"HSE06": 0.28, "DD-r²SCAN": 0.29, "HISS": 0.32, "r²SCAN": 0.26}, "phonon_energy_meV": {"HSE06": 62, "DD-r²SCAN": 70, "HISS": 66, "r²SCAN": 68}, "Huang_Rhys_factor": {"HSE06": 3.9, "DD-r²SCAN": 3.6, "HISS": 4.2, "r²SCAN": 3.2}}, {"charge": -2, "net_spin_μB": 3, "structure_in_HSE06": "One Ir lies on a 4-fold site of Si, with 4 C at 2.06 to 2.08 Å.", "relaxation_energy_eV": {"HSE06": 0.29, "DD-r²SCAN": 0.29, "HISS": 0.32, "r²SCAN": 0.26}, "phonon_energy_meV": {"HSE06": 63, "DD-r²SCAN": 71, "HISS": 67, "r²SCAN": 69}, "Huang_Rhys_factor": {"HSE06": 3.9, "DD-r²SCAN": 3.6, "HISS": 4.2, "r²SCAN": 3.2}}], "electron_capture": {"reaction": "Ir_Si(-1) + e⁻ → Ir_Si(-2)", "centre": "repulsive", "energy_released_eV": {"HSE06": 0.34, "DD-r²SCAN": 0.57, "HISS": 0.59, "r²SCAN": 0.17}, "barrier_on_the_curves_eV": {"HSE06": 0.0, "DD-r²SCAN": 0.07, "HISS": 0.06, "r²SCAN": 0.01}, "Marcus's_barrier_eV": {"HSE06": 0.0, "DD-r²SCAN": 0.07, "HISS": 0.06, "r²SCAN": 0.01}, "emitted_light_eV": {"HSE06": 0.05, "DD-r²SCAN": 0.28, "HISS": 0.27}, "absorbed_light_that_frees_the_carrier_eV": {"HSE06": 0.62, "DD-r²SCAN": 0.86, "HISS": 0.91, "r²SCAN": 0.42}, "direct_multiphonon_cross_section_at_300_K_cm²": {"HSE06": 5.2e-17, "DD-r²SCAN": 1.8e-17, "HISS": 2.5e-17, "r²SCAN": 2.8e-17}, "its_range_among_the_hybrids_in_decades": 0.5, "in_HSE06": {"coupling_eV_per_u½Å": 0.065, "coupling_taken_at": "Ir_Si(-2)", "Sommerfeld_factor_at_300_K": 0.014, "coefficient_at_300_K_cm³_per_s": 1e-09, "cross_section_cm²": {"150 K": 1.5e-17, "450 K": 8.6e-17}, "its_activation_energy_near_300_K_eV": 0.04}}, "hole_capture": {"reaction": "Ir_Si(-2) + h⁺ → Ir_Si(-1)", "centre": "attractive", "energy_released_eV": {"HSE06": 2.8, "DD-r²SCAN": 2.93, "HISS": 3.09, "r²SCAN": 2.44}, "barrier_rests_on_an_extended_curve_in": "HSE06, DD-r²SCAN, HISS and r²SCAN", "barrier_on_the_curves_eV": {"HSE06": "over 2.5", "DD-r²SCAN": "over 2.5", "HISS": "over 2.5", "r²SCAN": "over 2.5"}, "Marcus's_barrier_eV": {"HSE06": "over 2.5", "DD-r²SCAN": "over 2.5", "HISS": "over 2.5", "r²SCAN": "over 2.5"}, "emitted_light_eV": {"HSE06": 2.52, "DD-r²SCAN": 2.64, "HISS": 2.77, "r²SCAN": 2.18}, "its_width_at_0_K_eV": {"HSE06": 0.34, "DD-r²SCAN": 0.37, "HISS": 0.37, "r²SCAN": 0.35}, "absorbed_light_that_frees_the_carrier_eV": {"HSE06": 3.09, "DD-r²SCAN": 3.22, "HISS": 3.41}, "doubts_on_the_cross_section": "In HSE06 the capture releases over three times its relaxation energy, where one vibration gives far too little, and other routes usually take over. An attractive centre often captures much faster through its hydrogen-like states.", "direct_multiphonon_cross_section_at_300_K_cm²": {"HSE06": "under 1e-24", "DD-r²SCAN": "under 1e-24", "HISS": "under 1e-24", "r²SCAN": "under 1e-24"}, "in_HSE06": {"coupling_eV_per_u½Å": 0.01, "coupling_taken_at": "Ir_Si(-1)", "Sommerfeld_factor_at_300_K": 27.0}}, "agreement_between_methods": {"the_level_lies": {"in the gap's upper half": "HSE06, DD-r²SCAN, HISS and r²SCAN"}, "the_lower_barrier_on_the_curves_is": {"the electron's": "HSE06, DD-r²SCAN, HISS and r²SCAN"}, "the_electron's_capture_is": {"inverted": "HSE06, DD-r²SCAN and HISS", "not inverted": "r²SCAN"}, "the_hole's_capture_is": {"inverted": "HSE06, DD-r²SCAN, HISS and r²SCAN"}, "range_of_λ_among_the_hybrids_as_percent_of_its_mean": 12}, "atoms_in_HSE06": {"orbital_that_takes_the_carrier": "By Löwdin's projections at x = 0.5 and one k-point, which can make like atoms differ, it has 35% on Ir1 (mostly d), 15% on C1 (mostly p), 8% on C2 (mostly p) and 6% on C3 (mostly p), and 4% on the half of the atoms that is furthest from the defect.", "bonds_and_near_distances_that_change_most_Å_from_-1_to_-2": ["C1–Ir1 2.016 → 2.064", "Si2–C1 1.870 → 1.825", "Si1–C2 1.869 → 1.825", "Si4–C1 1.867 → 1.825", "C3–Si3 1.866 → 1.826", "C2–Ir1 2.029 → 2.064"], "columns": "atom | place at x = 0, in Å from the defect's middle | move to x = 1, in Å | moments at x = 0 and 1, in μB | Bader charges likewise", "nearest_atoms": ["Ir1 | 0.00 0.00 0.00 | 0.00 0.00 0.01 | 0.84 1.28 | 0.41 0.28", "C1 | 0.01 1.89 -0.70 | 0.00 0.06 0.02 | 0.07 0.13 | -2.34 -2.51", "C2 | 1.69 -0.92 -0.66 | 0.00 -0.05 -0.02 | 0.10 0.13 | -2.40 -2.51", "C3 | -1.69 -0.93 -0.66 | 0.00 -0.05 -0.02 | 0.10 0.13 | -2.41 -2.51", "C4 | 0.00 -0.03 2.07 | 0.00 0.03 0.02 | 0.11 0.11 | -2.46 -2.51", "Si1 | 1.56 -2.65 0.02 | -0.01 0.01 -0.01 | 0.02 0.06 | 2.84 2.85", "Si2 | -1.54 2.67 0.01 | 0.02 0.00 0.01 | 0.03 0.06 | 2.84 2.85", "Si3 | -1.56 -2.66 0.02 | 0.01 0.00 -0.01 | 0.02 0.06 | 2.84 2.85", "Si4 | 1.55 2.67 0.01 | -0.02 0.00 0.00 | 0.03 0.06 | 2.84 2.85"]}, "curves_in_HSE06": {"columns": "x | Q in u½Å | the cell's energy in eV above its own minimum, of Ir_Si(-1) | of Ir_Si(-2). Brackets mark a point that the curve leaves out, as one charge's electrons are changing their state there or before it, and a dash one that wasn't obtained.", "points": ["-3.69 | -2.42 | 2.596 | –", "-2.69 | -1.77 | 1.397 | (2.427)", "-1.76 | -1.15 | 0.597 | (1.454)", "-0.85 | -0.55 | 0.140 | 0.670", "0.00 | 0.00 | 0.000 | 0.201", "0.25 | 0.16 | 0.012 | 0.113", "0.50 | 0.33 | 0.049 | 0.051", "0.75 | 0.49 | 0.110 | 0.013", "1.00 | 0.66 | 0.193 | 0.000", "1.83 | 1.20 | (0.540) | 0.143", "2.70 | 1.77 | – | 0.606", "3.56 | 2.34 | – | 1.406", "4.46 | 2.93 | – | 2.606"]}, "host_crystal": {"primitive_cell_Å": ["3.0779 0.0000 0.0000", "-1.5390 2.6655 0.0000", "0.0000 0.0000 10.0772"], "supercell_matrix": [[0, 4, 0], [2, -1, -1], [-5, -2, 0]], "nearest_image_Å": 12.3, "means_over_directions_in_r²SCAN": {"optical_permittivity": 6.64, "static_permittivity": 10.0, "mean_longitudinal_optical_phonon_meV": 121}, "masses_of_one_band_and_valley_in_HSE06": {"electron": {"density_of_states": 0.35, "harmonic_mean": 0.34}, "hole": {"density_of_states": 1.6, "harmonic_mean": 0.68}}}, "run_times": ["HSE06 relaxation and search for lower electronic states in our DFT code, 3 runs (160 atoms): 30 to 51 s each on one H200.", "HSE06 in our DFT code: both charges' relaxations, the points of both curves, and the searches for lower electronic states (160 atoms): 272 s on one H200.", "HSE06 relaxation of the perfect supercell, and band edges in the primitive cell, in our DFT code (160 atoms): 12 s on one H200.", "HSE06 electron–phonon couplings with the band edges in our DFT code (160 atoms): 154 s on one H200.", "DD-r²SCAN in our DFT code: both charges' relaxations, the points of both curves, and the searches for lower electronic states (160 atoms): 477 s on one H200.", "DD-r²SCAN relaxation of the perfect supercell, and band edges in the primitive cell, in our DFT code (160 atoms): 17 s on one H200.", "HISS in our DFT code: both charges' relaxations, the points of both curves, and the searches for lower electronic states (160 atoms): 329 s on one H200.", "HISS relaxation of the perfect supercell, and band edges in the primitive cell, in our DFT code (160 atoms): 33 s on one H200.", "r²SCAN in our DFT code: both charges' relaxations, the points of both curves, and the searches for lower electronic states (160 atoms): 1,173 s on 32 vCPUs (AMD EPYC).", "r²SCAN relaxation of the perfect supercell, and band edges in the primitive cell, in our DFT code (160 atoms): 28 s on 32 vCPUs (AMD EPYC)."]}